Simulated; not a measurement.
{"formula": "AsI3", "space_group": "R-3", "property": "relaxed structure and formation energy", "method": {"name": "r²SCAN+rVV10", "program": "dft", "known_error": "On crystals of molecules or chains in our tests, it missed measured formation enthalpies by 0.07 eV per atom and volumes by 3% on average. Its competing phases and elements may have used any of our builds. Put on one zero, their energies agreed within 0.13 meV per atom in nine of ten, but about one magnetic run in fifty ended in another state."}, "notes": ["A learned potential took the relaxation's first steps, and DFT finished it. No distortion of lower symmetry was looked for, except any that an order of spins or orbitals brings, so the crystal may be unstable against one.", "The values with spin–orbit coupling rest on a further run, with no atom moved. All the others leave it out.", "The hull is built from a list of measured and predicted phases of these elements, in the same method. Most of those were relaxed by a learned potential and then loosely by DFT, which in a few left the potential's cell as it was.", "The cohesive energy is relative to free atoms, and not to free molecules.", "In a crystal of molecules, the gap in r²SCAN+rVV10 was typically 35 to 45% narrower than by G₀W₀ in our tests.", "With spin–orbit coupling a gap in r²SCAN+rVV10 is usually too narrow, so it needn't be nearer the real one than the gap without."], "structure": {"cell": {"a": 7.156, "c": 20.42}, "sites": [["As", "6c", 0, 0, 0.1825], ["I", "18f", 0.0055, 0.325, 0.7495]], "relaxed_in": "r²SCAN+rVV10", "before_relaxation": {"source": "a measured one from the Crystallography Open Database", "space_group": "R-3", "cell": {"a": 7.208, "c": 21.436}, "sites": [["As", "6c", 0, 0, 0.1985], ["I", "18f", 0, 0.3182, 0.7489]]}}, "values": {"formation_energy_eV_per_atom": -0.198, "energy_above_hull_meV_per_atom": 0, "cohesive_energy_eV_per_atom": 2.05, "band_gap_eV": 2.34, "gap_is_direct": false, "least_direct_gap_eV": 2.38, "density_g_per_cm3": 5.01, "volume_Å3_per_atom": 37.73, "magnetic_order": "none", "formation_energy_with_spin_orbit_eV_per_atom": -0.191, "band_gap_with_spin_orbit_eV": 2.0, "least_direct_gap_with_spin_orbit_eV": 2.15, "dimensions_of_bonding": 0, "is_polar": false, "nearest_neighbours_Å": {"As–I": 2.69}, "neighbours": {"As": "6 I (3 at 2.69 and 3 at 3.14 Å)", "I": "2 As at 2.69 and 3.14 Å (91° apart)"}, "lowest_mixture_of_other_formulas": [{"formula": "As2I4", "space_group": "P-1", "share_of_atoms": 0.75, "formation_energy_eV_per_atom": -0.161, "structure_is_by_analogy": true}, {"formula": "I2", "share_of_atoms": 0.25}], "energy_above_that_mixture_meV_per_atom": -77}, "measured": ["Measured at an unlisted temperature: a = 7.208 Å and c = 21.436 Å (Trotter, Zeitschrift für Kristallographie 121, 81, 1965; COD 9008097). The relaxed volume is 6.1% smaller. In the measured cell, the relaxed fractional coordinates put the farthest atom 0.34 Å from its measured place. One As atom's 3 nearest I in the measured crystal lie at a mean of 2.56 Å, and in the relaxed one the same atoms lie at a mean of 2.69 Å. Either the calculation or the measurement may be at fault, since published coordinates are often much less sure than the cell.", "The measured heat capacity is 26.45 J/(K·mol of atoms), at 298 K (quoted by the CRC Handbook of Chemistry and Physics, 2000).", "The measured standard entropy is 53.27 J/(K·mol of atoms), at 298 K (quoted by the CRC Handbook of Chemistry and Physics, 2000).", "Measured: band gap 2.08 eV (293 K, indirect, optical absorption).", "Measured: band gap 2.54 eV (single crystal, linear extrapolation to 0 K).", "Measured: cohesive energy 1.76 eV per atom (heats of formation).", "Measured: density 4.73 g/cm³ (hexagonal, 298 K).", "Measured: density 4.702 g/cm³ (D0_5, trigonal).", "Measured: density 4.63 g/cm³ (rhombohedral).", "Measured: formation enthalpy -58.2 kJ/mol (D0_5, trigonal, 298 K).", "Measured: formation enthalpy -58.2 kJ/mol (298.15 K, evaluated thermochemical table).", "Measured: volume 40.19 Å³/atom (diffraction)."], "notes_on_the_results": {"notes": ["Its volume ends 6% smaller than in the measured structure from which it began. The calculation leaves out thermal and zero-point expansion.", "Through its 6 I, As shares edges with 3 As.", "The strongest bonds, judged by their lengths, form separate AsI₃ groups, and the shortest contact between those is As–I at 3.14 Å.", "The formation energy is relative to grey As and solid I₂.", "Another structure of this formula, one built by analogy with a form of SbI₃, in space group P2_1/c, lies 4 meV per atom above the crystal, which counts as a tie, and has nearly the same volume.", "No moments survive from a start with parallel spins.", "The band gap is indirect, from a point near k = (0.19, −0.11, 0.67) to a point near k = (0.24, −0.1, 0.24). At their nearest, the two edges' k-points lie 0.14 Å⁻¹ apart. The least direct gap lies at a point near k = (0.26, −0.11, 0.33). Here k is in the reciprocal axes of the conventional cell."]}, "run_times": {"relaxation_and_ground_state": ["r²SCAN+rVV10 single point, 2 runs (8 atoms): 4 s (25 k-points) and 7 s (32 k-points, spin-polarised) on 4 vCPUs (AMD EPYC).", "r²SCAN+rVV10 relaxation (8 atoms, 32 k-points, 9 steps): 14 s on 4 vCPUs (AMD EPYC).", "r²SCAN+rVV10 relaxation, 2 runs (8 atoms): 6 s (50 k-points, 5 steps) and 10 s (162 k-points, 2 steps) on 16 vCPUs.", "r²SCAN+rVV10 single point with band energies, 2 runs (8 atoms, 50 k-points, bands at 38 k-points): 8 s each on 4 vCPUs (AMD EPYC).", "r²SCAN+rVV10 single point with band energies (8 atoms, 50 k-points, bands at 85 k-points): 7 s on 16 vCPUs (AMD EPYC).", "r²SCAN+rVV10+SOC single point with band energies, 2 runs (8 atoms, 25 k-points): 5 s (bands at 11 k-points) and 6 s (with a search for the band edges over many further k-points) on 16 vCPUs (AMD EPYC).", "Together these used 12 vCPU-minutes."]}}